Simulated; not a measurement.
{"step": "Co(PF3)2* → Co(PF3)* + PF3*", "face": "CoSi₂(110)", "about": "Part of a network of reactions for the thermal atomic layer deposition of CoSi2 on itself. The slab was cut from the crystal at rev-vdW-DF2's lattice (a = 5.349 Å), and is 7.6 Å thick, with its lowest 60% of atoms held and Co and Si outermost. In rev-vdW-DF2 its surface energy is 16% above that of the lowest face that was tried, (111), at chemical potentials midway between those of the film's equilibria with its two neighbouring solids. In rev-vdW-DF2's tests of this slab with Cl, CO and an adatom, a finer k-mesh than the energies' moved an energy of adsorption by up to 0.03 eV (1.8%), a wider cell (where the site was the same) by 0.02 eV (1.3%), and more held layers by 0.03 eV (1.8%), where the percentages are of those energies' mean size.", "method": "Plane-wave PAW DFT in our DFT code. rev-vdW-DF2 made the structures and vibrations, from starts that learned potentials proposed, and r²SCAN+rVV10, optB88-vdW and RPBE are single points on those structures. optB88-vdW is close kin to rev-vdW-DF2, so their agreement shows little, and RPBE has no dispersion, so it binds large fragments too weakly. A star marks what is adsorbed. Each fragment is alone in its cell on a clean face, where a film that grows is crowded and rough. Energies are electronic, with no zero-point energy unless they say so. The slab is Co30Si60, with its lowest 54 atoms held, in a cell of 1.21 nm² by 25 Å, with a dipole correction. Its k-mesh is 2×2 shifted for structures and 3×3 shifted for energies, which are extrapolated from a Gaussian smearing of 0.2 eV. Each energy had a search for lower electronic states. rev-vdW-DF2's also tested for a magnet, and the other methods have spin only where it found one. Wavenumbers are with the slab held still, so by the reduced mass the stretch of a bond to one of its atoms is too low, by up to about half where that atom is much the lighter. Reactants and products are each at their lowest found, and apart, from runs that aren't among those timed here. Atoms count as bonded within 1.22 times the sum of their covalent radii plus 0.1 Å, and hollows of different stacking aren't told apart.", "search": "The learned potential PET-MAD began 18 scans and 40 guesses with the bonds half made, and refined the lowest, which it also tried at 24 other places. Another learned potential climbed from 32 copies of the lowest tops. DFT tried 1 of the lowest paths, and a lower one may exist. Moves between sites and conformers are taken to be faster than the step. One calculator jumped between all these structures, which is the likely cause of any warning on its trajectory's energy.", "known_errors": ["Against 15 barriers of small molecules on Ru, Rh, Ir and NiAl, derived from measurements (three are those of functionals that match molecular beams, one of them RPBE), the mean absolute error was 0.41 eV (46% of the mean size) in rev-vdW-DF2, 0.50 (55%) in r²SCAN+rVV10, 0.35 (39%) in optB88-vdW and 0.16 (18%) in RPBE. On average rev-vdW-DF2 put the 7 from the gas 0.56 eV (77%) too low, the 5 splittings on the surface 0.29 eV (31%) too low and the 3 recombinations 0.28 eV (22%) too high. In rev-vdW-DF2, 29 differences between them of over 0.2 eV (0.87 on average) were 58% off, and 86% had the right sign. So rev-vdW-DF2 missed our pass mark (0.2 eV and 25%, with differences under 50% off and 85% right in sign). RPBE met it. Trends between faces are barely tested. No measured case had a halogen, a precursor or a large ligand, or was on Mo or a silicide.", "In all 26 whole reactions that were checked against tabulated enthalpies (of metal halides, carbonyls and RuO₄), all four methods put the way from the gaseous precursor to the film too far uphill, by a mean 1.6 to 1.9 eV a molecule (47% to 57% of the mean size). Their spread doesn't show this error, and how it's shared among the steps is unknown.", "A random 162 steps were searched again on PET-MAD alone, about three times as hard and from another seed. In rev-vdW-DF2 its top was over 0.1 eV lower (about 14% of a typical barrier) in 24, and that much higher in 11. Only 10 of the lower ones were converged saddles that lead to the products, and those were at most 0.5 eV lower.", "As a test of the program alone, VASP made r²SCAN+rVV10 single points on the same structures for 1099 steps of smaller fragments without spin. Its barriers differed from our DFT code's by a mean 0.004 eV (0.6% of their mean size), and by at most 0.03."], "outcome": "The top is a saddle that was converged on DFT's forces, with a negative curvature along its mode. DFT relaxations from its two sides gave the structures before and after it. Those could stop at 0.05 eV/Å, so either may be a shelf and no true minimum.", "top_above_the_reactants_eV": {"rev-vdW-DF2": 0.39, "r²SCAN+rVV10": 0.46, "optB88-vdW": 0.45, "RPBE": 0.47, "range": "0.08 eV, 18% of their mean size (0.07 eV without RPBE)"}, "reaction_energy_eV": {"rev-vdW-DF2": -1.62, "r²SCAN+rVV10": -1.81, "optB88-vdW": -1.46, "RPBE": -1.59, "range": "0.35 eV, 22% of their mean size (0.35 eV without RPBE)", "signs": "agree"}, "rates": {"about": "By transition-state theory, at kT/h over the highest in free energy of the top and the two sides, with no tunnelling, diffusion or count of equivalent paths. Where two fragments meet, a constant is per site, and is to be multiplied by both coverages. The adsorbate's atoms vibrate harmonically on a rigid slab, with imaginary modes and those under 50 cm⁻¹ raised to that, which understates the entropy of what is loosely bound.", "°C": [200, 300, 400], "forward": {"rev-vdW-DF2_zero_point_change_to_the_top_eV": -0.03, "rev-vdW-DF2_prefactor_over_the_top_at_300_°C_per_s": "6.3e+12", "log10_rate_constant_per_s": {"rev-vdW-DF2": [9.0, 9.7, 10.2], "r²SCAN+rVV10": [8.2, 9.0, 9.6], "optB88-vdW": [8.3, 9.1, 9.7], "RPBE": [8.0, 8.9, 9.5], "range": [1.0, 0.8, 0.7], "range_without_RPBE": [0.8, 0.7, 0.6]}}, "backward": {"rev-vdW-DF2_zero_point_change_to_the_top_eV": -0.02, "rev-vdW-DF2_prefactor_over_the_top_at_300_°C_per_s": "3.4e+12", "log10_rate_constant_per_s": {"rev-vdW-DF2": [-8.6, -4.9, -2.3], "r²SCAN+rVV10": [-11.4, -7.2, -4.3], "optB88-vdW": [-7.6, -4.1, -1.6], "RPBE": [-9.2, -5.4, -2.7], "range": [3.8, 3.1, 2.7], "range_without_RPBE": [3.8, 3.1, 2.7]}}}, "in_rev-vdW-DF2": {"apart": {"Co(PF3)2*": "Co to 2 Co and 2 Si", "Co(PF3)*": "Co to 4 Co and 6 Si", "PF3*": "P to 1 Co"}, "along_the_path": {"before": {"eV_against_the_top_on_the_structures_mesh": -0.09, "parting_Co1–P7_Å": 2.08, "bonded": "Co to 4 Si"}, "top": {"eV_against_the_top_on_the_structures_mesh": 0.0, "parting_Co1–P7_Å": 2.15, "bonded": "Co to 1 Co and 4 Si; P to 1 Co"}, "after": {"eV_against_the_top_on_the_structures_mesh": -1.7, "parting_Co1–P7_Å": 3.96, "bonded": "Co to 4 Co and 6 Si; P to 1 Co"}}, "at_the_top": {"bonds_to_the_slab_Å": {"Co1–Si(s)": [2.47, 2.5, 2.62, 2.63], "Co1–Co(s)": [2.61], "P7–Co(s)": [2.52]}, "own_bonds_Å": {"Co1–P3": 2.09, "F2–P3": 1.58, "P3–F4": 1.59, "P3–F5": 1.58, "Co1–P7": 2.15, "F6–P7": 1.61, "P7–F8": 1.58, "P7–F9": 1.6}, "bader_charge_e": -0.21, "bader_charges_e": {"Co1": -0.02, "F2": -0.79, "P3": 2.33, "F4": -0.81, "F5": -0.79, "F6": -0.8, "P7": 2.24, "F8": -0.8, "F9": -0.79}, "work_function_eV": {"clean": 5.09, "with_it": 5.43}, "d_band_centre_of_the_bonded_atoms_when_clean_eV": -1.17, "largest_move_of_a_slab_atom_Å": 0.16, "wavenumbers_cm-1": "79i 28 40 46 55 59 90 105 124 136 189 193 224 254 305 335 349 362 374 480 492 728 755 771 808 831 838", "structure_Å": "Co1 0.00 0.00 1.22; F2 0.88 1.84 3.63; P3 1.21 0.52 2.84; F4 2.77 0.77 2.68; F5 1.30 -0.46 4.07; F6 -3.18 -0.88 2.67; P7 -1.59 -0.66 2.50; F8 -1.18 -2.01 3.23; F9 -1.56 0.33 3.76; Co(s) -2.21 -0.78 0.07; Si(s) -1.61 1.45 0.02; Si(s) -0.35 -2.16 0.00; Si(s) 0.77 2.22 0.03; Si(s) 1.96 -1.30 0.05"}}, "run_times": ["a search for a fragment's poses with the learned potential PET-MAD (99 atoms): 1,360 s on 16 vCPUs (AMD EPYC).", "a search for a step's saddles with the learned potential PET-MAD (99 atoms): 2,670 s on 16 vCPUs (Intel Xeon).", "rev-vdW-DF2 search for a saddle and its ends in our DFT code, with the learned potential PET-MAD choosing the steps (99 atoms): 1,804 s on 16 vCPUs (Intel Xeon).", "rev-vdW-DF2 relaxation of a slab in our DFT code (90 atoms): 25 s on 16 vCPUs (AMD EPYC).", "rev-vdW-DF2 single point on a slab in our DFT code, with a search for lower electronic states, 3 runs (90 to 99 atoms): 59 to 470 s each on 16 vCPUs (AMD EPYC, Intel Xeon).", "r²SCAN+rVV10 single point on a slab in our DFT code, with a search for lower electronic states, 2 runs (90 to 99 atoms): 132 to 179 s each on 16 vCPUs (AMD EPYC, Intel Xeon).", "optB88-vdW single point on a slab in our DFT code, with a search for lower electronic states, 2 runs (90 to 99 atoms): 116 to 154 s each on 16 vCPUs (Intel Xeon).", "RPBE single point on a slab in our DFT code, with a search for lower electronic states, 2 runs (90 to 99 atoms): 38 to 62 s each on 16 vCPUs (AMD EPYC, Intel Xeon).", "searches for saddles and their ends with a learned potential, and not DFT (99 atoms): 26 s on one shared H100.", "rev-vdW-DF2 force constants of an adsorbate by finite differences in our DFT code, 2 runs (99 atoms): 460 to 606 s each on 16 vCPUs (Intel Xeon)."]}